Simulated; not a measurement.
{"formula": "C12H8Br2S", "space_group": "Pc", "property": "spin–orbit splittings at the band edges", "method": {"name": "r²SCAN with spin–orbit coupling", "program": "dft", "known_error": "In our tests on 11 semiconductors with no atom heavier than tellurium, r²SCAN's split-off energies were typically 5% under the measured ones (in Carrier and Wei, arXiv:cond-mat/0403409), while its gaps are usually too narrow, and its spin splittings have had only one test against measurement (Sakano et al., arXiv:1205.3005)."}, "notes": ["The bands, and so the gap, were made self-consistent with spin–orbit coupling, with no atom moved.", "Coordinates of k are in the reciprocal axes of the conventional cell.", "The remaining notes are on the crystal's structure and ground state.", "In a crystal of molecules, the gap in r²SCAN+rVV10 was typically 35 to 45% narrower than by G₀W₀ in our tests."], "structure": {"cell": {"a": 3.893, "b": 14.541, "c": 9.849, "beta": 96.4}, "sites": [["C", "2a", 0, 0.0071, 0], ["C", "2a", 0.0744, 0.155, 0.4647], ["C", "2a", 0.1368, 0.0772, 0.5451], ["C", "2a", 0.3578, 0.3356, 0.9381], ["C", "2a", 0.5432, 0.3281, 0.0657], ["C", "2a", 0.5586, 0.4856, 0.0248], ["C", "2a", 0.6081, 0.2428, 0.1386], ["C", "2a", 0.6582, 0.417, 0.1145], ["C", "2a", 0.7277, 0.0653, 0.2958], ["C", "2a", 0.7945, 0.0125, 0.8752], ["C", "2a", 0.8103, 0.2341, 0.2582], ["C", "2a", 0.8696, 0.1506, 0.3382], ["H", "2a", 0.0494, 0.0685, 0.0616], ["H", "2a", 0.1877, 0.2205, 0.4988], ["H", "2a", 0.2976, 0.0821, 0.6421], ["H", "2a", 0.4774, 0.183, 0.0912], ["H", "2a", 0.5641, 0.0597, 0.1999], ["H", "2a", 0.6826, 0.078, 0.841], ["H", "2a", 0.8096, 0.429, 0.2117], ["H", "2a", 0.9431, 0.2946, 0.3027], ["S", "2a", 0.325, 0.4463, 0.8774], ["Br", "2a", 0.1606, 0.2396, 0.8298], ["Br", "2a", 0.6646, 0.3895, 0.5454]], "relaxed_in": "r²SCAN+rVV10", "starting_structure": "a measured one from the Crystallography Open Database"}, "values": {"r²SCAN_gap_without_the_coupling_eV": 2.45, "r²SCAN_gap_with_the_coupling_eV": 2.45, "valence_top_at": "Γ", "conduction_bottom_at": "near k = (0.42, 0, −0.08)", "valence_spin_splitting_meV": 0, "valence_spin_splitting_coefficient_α_eV_Å": "under 0.05", "conduction_spin_splitting_meV": 2, "conduction_spin_splitting_coefficient_α_eV_Å": "under 0.05"}, "ground_state": {"method": "r²SCAN+rVV10", "program": "dft", "energy_above_hull_meV_per_atom": 215, "magnetic_order": "none"}, "notes_on_the_results": {"notes": ["Without the coupling, neither edge is a threefold level that lies clear of the other bands, so no split-off energy is given.", "Spins at the valence edge: the band's two branches lie within 1 meV of each other. Near Γ they have no splitting that is linear in k, or one with a coefficient under 0.05 eV Å. The fit gives about 0.013, which is too small to be resolved here.", "Spins at the conduction edge: the band's two branches lie 1.6 meV apart. The edge lies 0.151 Å⁻¹ from the zone-boundary point k = (0.5, 0, 0), where time reversal makes them meet, and under 1 meV lower than the band there. Near that point they have no splitting that is linear in k, or one with a coefficient under 0.05 eV Å. The fit gives about 0.013, which is too small to be resolved here."]}, "run_times": {"this_property": ["r²SCAN single point, 2 runs (46 atoms): 10 s (20 k-points) and 16 s (80 k-points) on 16 vCPUs (AMD EPYC).", "r²SCAN single point with band energies, 2 runs (46 atoms, 20 k-points): 14 s (bands at 10 k-points) and 29 s (bands at 55 k-points) on 16 vCPUs (AMD EPYC).", "r²SCAN+SOC single point with band energies (46 atoms, 20 k-points, with a search for the band edges over many further k-points): 1.8 min on 16 vCPUs (AMD EPYC).", "Together these used 48 vCPU-minutes."]}}